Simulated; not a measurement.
{"formula": "Y8GeSb5", "space_group": "I-4", "property": "Mössbauer parameters", "of": {"nucleus": "121Sb"}, "method": {"name": "r²SCAN+rVV10", "program": "dft", "known_error": "These runs use the DFT code's usual PAW data, as the ground state did."}, "notes": ["The parameters are for atoms at rest. Velocities are for the γ ray of 37.13 keV. The coupling is eQVzz, for the ground level's tabulated quadrupole moment Q of −543 mb (Stone, IAEA, INDC(NDS)-0833, 2021). A site's number counts its element's sites in the structure's order.", "The hyperfine field rests on the calculated magnetic order, leaves out its orbital and dipolar parts, and isn't given as a value. At Sb in Pd₂MnSb it was 15% too large (Phys. Rev. C 13, OSTI 7362589).", "Spin–orbit coupling is left out, which can move the gradients at and beside Sb. In our tests it moved some heavy elements' by next to nothing, and Bi's in Bi₂Se₃ by over half.", "The gradients are those of the magnetic state, whose order, uneven filling of the orbitals or slight distortion can give a site a gradient or an asymmetry that the structure's symmetry forbids."], "caution": "The crystal's structure or ground state is in some doubt; see the notes after the results.", "values": {"sites": {"Sb1": {"isomer_shift_mm_per_s": 1.61, "quadrupole_coupling_mm_per_s": -4.36, "Vzz_1e21_V_per_m2": 9.95, "asymmetry": 0, "Vzz_axis": "along c", "contact_hyperfine_field_T": null}, "Sb2": {"isomer_shift_mm_per_s": 1.67, "quadrupole_coupling_mm_per_s": -3.61, "Vzz_1e21_V_per_m2": 8.23, "asymmetry": 0.34, "Vzz_axis": "at right angles to c", "contact_hyperfine_field_T": null}}, "mean_isomer_shift_mm_per_s": 1.66}, "structure": {"cell": {"a": 9.087, "c": 9.22}, "sites": [["Y", "8g", 0.071, 0.1769, 0.2988], ["Y", "8g", 0.0717, 0.3081, 0.9489], ["Ge", "2a", 0, 0, 0], ["Sb", "2c", 0, 0.5, 0.25], ["Sb", "8g", 0.1203, 0.2518, 0.6229]], "relaxed_in": "r²SCAN+rVV10", "starting_structure": "a calculated one from the Alexandria database"}, "ground_state": {"method": "r²SCAN+rVV10", "program": "dft", "energy_above_hull_meV_per_atom": 42, "magnetic_order": "ferromagnetic"}, "notes_on_the_results": {"notes": ["At Sb1 the calculation gives a contact hyperfine field of −6.4 T, counted as positive along the crystal's net spin moment.", "At Sb2 the calculation gives a contact hyperfine field of −8.3 T, counted as positive along the crystal's net spin moment.", "By Löwdin's projections in the DFT code, Sb1's valence shell holds 1.49 s and 3.92 p electrons, of which the p orbital along the axis of Vzz holds 1.28 electrons, and the two across it 1.32 each on average; Sb2's valence shell holds 1.49 s and 3.92 p electrons, of which the p orbital along the axis of Vzz holds 1.28 electrons, and the two across it 1.32 each on average. These counts move charge from anions to cations, so they compare only between sites with like neighbours, and to about 0.03 electron. In our tests an imbalance of under 0.2 electron followed the gradient poorly. In a few test crystals an s electron was worth about −19 mm/s of shift, and a p electron +1.", "The isomer shift is against InSb, from the density at the nucleus by a straight line that is fitted to the measured shifts of 16 sites. How well it ranks similar crystals hasn't been tested.", "The remaining notes are on the crystal's structure and ground state.", "DFT often gives a metal weak moments that the real one lacks, so this one's may not be real."]}, "run_times": {"this_property": ["r²SCAN+rVV10 single point with electric field gradients (14 atoms, 500 k-points, spin-polarised): 5.8 min on 16 vCPUs (Intel Xeon).", "r²SCAN+rVV10 single point with electric field gradients on a coarser k-mesh as a check (14 atoms, 256 k-points, spin-polarised): 2.5 min on 16 vCPUs (Intel Xeon).", "r²SCAN+rVV10 single point (14 atoms, 256 k-points, spin-polarised): 1.7 min on 16 vCPUs (AMD EPYC).", "Together these used 2.7 vCPU-hours."]}}